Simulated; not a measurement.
{"formula": "MnTi3Se6", "space_group": "R-3", "property": "electric field gradients and quadrupole couplings", "method": {"name": "r²SCAN", "program": "dft", "known_error": "In our tests on 74 crystals, none a known magnet or with a U, 83 quadrupole couplings lay typically 10% from the measured ones, but small ones can be far off, and in four salts with nearly degenerate d orbitals Fe's Mössbauer splittings were mostly 1.6 to 3 times too large."}, "notes": ["The gradients are for atoms at rest. Vzz is the tensor's principal value of largest size. A coupling is the size of eQVzz/h, for the isotope's tabulated quadrupole moment Q (Stone, IAEA, INDC(NDS)-0833, 2021). A site's number counts its element's sites in the structure's order.", "The gradients are those of the magnetic state, whose order, uneven filling of the orbitals or slight distortion can give a site a gradient or an asymmetry that the structure's symmetry forbids. Where it makes a site's atoms differ, the largest is given. An NQR line leaves out the hyperfine field of that order, which would split it.", "The remaining notes are on the crystal's structure and ground state.", "Without a U, r²SCAN can turn an insulating sulfide or selenide with moments into a metal, as r²SCAN did GaV₄S₈ in our tests, though most such metals had no gap in HSE06 either.", "r²SCAN can give a metal moments that are too large, or that the real one lacks, and can choose the wrong order."], "caution": "Some of these results are doubtful; see the notes after them.", "structure": {"cell": {"a": 6.254, "c": 18.717}, "sites": [["Mn", "3a", 0, 0, 0], ["Ti", "3b", 0, 0, 0.5], ["Ti", "6c", 0, 0, 0.1673], ["Se", "18f", -0.0009, 0.3357, 0.9148]], "relaxed_in": "r²SCAN", "starting_structure": "a calculated one from the Alexandria database"}, "values": {"sites": {"Mn": {"Vzz_1e21_V_per_m2": -2.23, "asymmetry": 0.0, "Vzz_axis": "along c", "isotope": "55Mn", "quadrupole_coupling_size_MHz": 17.8, "highest_NQR_line_MHz": 5.35}, "Ti1": {"Vzz_1e21_V_per_m2": -1.96, "asymmetry": 0.0, "isotope": "49Ti", "quadrupole_coupling_size_MHz": 11.7, "highest_NQR_line_MHz": 2.51}, "Ti2": {"Vzz_1e21_V_per_m2": -3.05, "asymmetry": 0.0, "isotope": "49Ti", "quadrupole_coupling_size_MHz": 18.2, "highest_NQR_line_MHz": 3.9}, "Se": {"Vzz_1e21_V_per_m2": 4.75, "asymmetry": 0.12}}}, "ground_state": {"method": "r²SCAN", "program": "dft", "energy_above_hull_meV_per_atom": 1, "magnetic_order": "ferrimagnetic"}, "notes_on_the_results": {"notes": ["By Löwdin's projections, Mn's d orbitals hold 5.43 electrons, and dxy + dx²−y² − (dxz + dyz)/2 − dz² is −0.08, with z along the axis of Vzz. These counts move charge from anions to cations, so they compare only between sites with like neighbours, and to about 0.03 electron. A positive imbalance makes Vzz more positive, but uneven p orbitals, which aren't counted, often outweigh it.", "At Ti1, Ti2 and Se, a coarser mesh of k-points may change the gradient by up to a quarter, or by 0.04 × 10²¹ V/m² where it is small."]}, "run_times": {"this_property": ["r²SCAN single point with electric field gradients, 2 runs (10 atoms, spin-polarised): 83 s (10×10×10 k-mesh) and 2.5 min (1,960 k-points) on 16 vCPUs (AMD EPYC).", "r²SCAN single point (10 atoms, 8×8×8 k-mesh, spin-polarised): 53 s on 16 vCPUs (AMD EPYC).", "Together these used 76 vCPU-minutes."]}}